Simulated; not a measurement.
{"formula": "NaCoRhF6", "space_group": "P312", "property": "refractive index and optical absorption", "method": {"name": "r²SCAN+U by independent particles, moved to HSE06's gap, without excitons, local fields, phonons or spin–orbit coupling", "program": "dft", "known_error": "We have no test on magnets, and in our tests on 54 other crystals with direct gaps over 1.2 eV, it missed the refractive index measured below the gap by 3% on average."}, "notes": ["In a magnet one shift for all transitions is crude, and those within an ion's own shell, which colour many such crystals, are missing.", "The onsets share the error of HSE06's gap. In our tests on 44 magnetic insulators of 3d metals, HSE06 missed the measured gap, mostly an edge of absorption, by 0.7 eV on average, and was usually too wide.", "Coordinates of k are in the reciprocal axes of the conventional cell.", "The remaining notes are on the crystal's structure and ground state.", "In our tests on five chlorides and bromides, the gap in r²SCAN with a U was up to 1.5 eV too narrow. We have tested no fluoride, whose gap may be several eV too narrow.", "r²SCAN+U can choose the wrong magnetic order, or give one to a crystal that really has none."], "caution": "The crystal's structure or ground state is in some doubt; see the notes after the results.", "values": {"refractive_index_at_long_wavelengths": 1.57, "electronic_permittivity": 2.47, "refractive_index_at_589_nm": 1.59, "refractive_index_at_589_nm_by_polarisation": {"across c": 1.61, "along c": 1.54}, "birefringence_at_long_wavelengths": 0.067, "birefringence_at_589_nm": 0.073, "abbe_number": 45, "onset_of_direct_absorption_at_1_per_μm_eV": 4.36, "onset_above_band_gap_eV": 0.18, "onset_of_direct_absorption_at_10_per_μm_eV": 5.88, "direct_absorption_at_589_nm_per_μm": 0, "efficiency_of_an_ideal_solar_cell_0.5_μm_thick_by_direct_absorption_percent": 0.0}, "structure": {"cell": {"a": 5.315, "c": 4.764}, "sites": [["Na", "1a", 0, 0, 0], ["Co", "1d", "1/3", "2/3", 0.5], ["Rh", "1f", "2/3", "1/3", 0.5], ["F", "6l", 0.3562, 0.0089, 0.7201]], "relaxed_in": "r²SCAN+U (U = 2.3 eV on Co)", "starting_structure": "a calculated one from the Alexandria database"}, "ground_state": {"method": "r²SCAN+U", "program": "dft", "energy_above_hull_meV_per_atom": 5, "magnetic_order": "ferromagnetic", "kind_of_order_is_decided_in_this_method": false}, "notes_on_the_results": {"notes": ["Every transition is moved up by 1.55 eV, which makes the least direct gap 4.18 eV, as in HSE06. That is also its band gap.", "The transition across r²SCAN+U's least direct gap, at a point near k = (0.66, −0.32, 0.36), is forbidden or nearly so: its Kane energy 2|p|²/m is under 0.01 eV. No transition at that point up to 3.0 eV higher has a mean Kane energy of 1 eV.", "The polarisations' onsets lie close together: their spread, from where one reaches 1 per μm to where all do, is 0.02 eV.", "Up to 11 eV, the mean ε₂, smoothed by 0.1 eV, has 6 peaks, of which the lowest in energy and the most prominent are 0.24 at 4.5 eV, 0.44 at 5.9 eV, 4.8 at 8.1 eV and 3.6 at 9.0 eV.", "The remaining notes are on the crystal's structure and ground state.", "The magnetic order is undecided, since the lowest states are too close to rank with confidence."]}, "run_times": {"this_property": ["HSE06 single point with band energies (9 atoms, 80 k-points, bands at 6 k-points, spin-polarised): 61 s on 16 vCPUs (Intel Xeon).", "r²SCAN+U single point with independent-particle optics (9 atoms, 392 k-points, 81 bands, k·p interpolation between the k-points, spin-polarised): 2.0 min on 4 vCPUs (Intel Xeon).", "r²SCAN+U single point with independent-particle optics (9 atoms, 392 k-points, 1 k-point for the optics, 25 empty bands, spin-polarised): 2.5 min on 4 vCPUs (Intel Xeon).", "Together these used 34 vCPU-minutes."]}}